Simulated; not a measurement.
{"formula": "Ba2ZrTiO6", "space_group": "Fm-3m", "property": "electric field gradients and quadrupole couplings", "method": {"name": "r²SCAN", "program": "dft", "known_error": "In our tests on 74 crystals, 83 quadrupole couplings of various elements lay typically 10% from the measured ones, and within 25% four times in five, though small ones can be far off."}, "notes": ["The gradients are for atoms at rest. Vzz is the tensor's principal value of largest size. A coupling is the size of eQVzz/h, for the isotope's tabulated quadrupole moment Q (Stone, IAEA, INDC(NDS)-0833, 2021).", "The remaining notes are on the crystal's structure and ground state.", "The gap in r²SCAN is typically 20 to 30% too narrow, by our tests."], "values": {"sites": {"Ba": {"Vzz_1e21_V_per_m2": 0.0}, "Zr": {"Vzz_1e21_V_per_m2": 0.0}, "Ti": {"Vzz_1e21_V_per_m2": 0.0}, "O": {"Vzz_1e21_V_per_m2": 0.99, "asymmetry": 0.0, "Vzz_axis": "along ⟨100⟩ (along its bonds to Ti and Zr)", "isotope": "17O", "quadrupole_coupling_size_MHz": 0.612, "highest_NQR_line_MHz": 0.183}}}, "structure": {"cell": {"a": 8.191}, "sites": [["Ba", "8c", 0.25, 0.25, 0.25], ["Zr", "4a", 0, 0, 0], ["Ti", "4b", 0.5, 0.5, 0.5], ["O", "24e", 0.2573, 0, 0]], "relaxed_in": "r²SCAN", "starting_structure": "a calculated one from the Open Quantum Materials Database"}, "ground_state": {"method": "r²SCAN", "program": "dft", "energy_above_hull_meV_per_atom": 1, "magnetic_order": "none"}, "notes_on_the_results": {"notes": ["Among the atoms of O, Vzz lies along 3 different directions.", "By Löwdin's projections, O's p orbital along the axis of Vzz holds 1.63 electrons, and the two across it 1.67 each on average. These counts move charge from anions to cations, so they compare only between sites with like neighbours, and to about 0.03 electron. In our tests an imbalance of under 0.2 electron followed the gradient poorly."]}, "run_times": {"this_property": ["r²SCAN single point with electric field gradients (10 atoms, 7×7×7 k-mesh): 5 s on 4 vCPUs (AMD EPYC).", "r²SCAN single point (10 atoms, 7×7×7 k-mesh): 6 s on 4 vCPUs (AMD EPYC).", "Together these used 44 vCPU-seconds."]}}